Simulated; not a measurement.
{"title": "Selective deposition: binding and first reactions of PhNMe₂ [N,N-dimethylaniline] on amorphous Al₂O₃ with 7.2 OH per nm²", "series": [{"series": "Selective deposition: PhNMe₂ [N,N-dimethylaniline] on each surface", "what_changes": "the surface"}, {"series": "Selective deposition: each inhibitor on amorphous Al₂O₃ with 7.2 OH per nm²", "what_changes": "the inhibitor"}], "method": {"slab": "The slab was cut from a glass that the learned potential PET-MAD-S 1.6 quenched from the melt, and that r²SCAN+rVV10 relaxed to zero stress. Its lower part is held, and carries three split water molecules. That potential placed the water, and annealed the slab, and r²SCAN+rVV10 then chose among several forms. For this record DFT relaxed all but the 52 held atoms of the slab's 111 (Al₃₆H₁₄O₆₁), in a periodic cell of 10.36 by 10.70 Å at 90° (1.11 nm²) that is 32.5 Å high.", "dft": "Plane-wave PAW DFT, with a cutoff of 540 eV (around which the plane waves fade out), the Γ point alone, Gaussian smearing of 0.01 eV and a dipole correction. Each gas is one molecule in a box, at the same cutoff. Structures were converged on r²SCAN+rVV10's own forces, to 0.03 eV/Å unless a doubt says otherwise, by our optimiser, in which a learned potential only chooses the next point. Each energy is then a single point with a search for lower electronic states, magnetic ones included. The values in HSE06-D3(BJ), optB88-vdW, rev-vdW-DF2 and ωB97M-V are such single points on r²SCAN+rVV10's structures, and not those methods' own minima or saddles.", "search_for_poses": "Poses of the whole molecule were proposed by the learned potential PET-MAD-S 1.6.0 and another learned potential, from 240 starts and by brief heating. DFT relaxed 6 of the lowest. The bound state is the lowest that stayed whole, of those and of the reactions' own starts, and a lower one may exist.", "search_for_reactions": "None of the sorts of reaction that we search suits this molecule and face, so only its binding was calculated. That doesn't show that it can't react.", "states": "All of these are r²SCAN+rVV10's, unless a key names another method. An atom's number is its place in the cell, and a bonded neighbour is any atom within about 1.3 times the sum of the covalent radii, which at a saddle can be a mere contact. An imaginary wavenumber is from DFT's curvature along a direction that the optimiser's model gave, so its size is a lower limit. A slab's gap and edges are those of the whole thin slab at its k-points, surface states and underside included, so they aren't the material's own. Where a molecule has no bound empty level, its LUMO is a state of its box. The dipole is the whole cell's, and is positive where its positive end is on top. Positions are those of the molecule and the atoms that hold it, with the vacuum along +z."}, "known_errors": ["This method's transition states missed our check against measurements: r²SCAN+rVV10 put 18 of 19, mostly of small molecules on silicon and metals, lower against the gas than experiments do, and was off by 0.38 eV on average (76% of their mean size, or 3.7 decades in a rate at 250 °C), and rev-vdW-DF2 by 0.30 eV (59%). A second check judged r²SCAN+rVV10's mean errors by pass marks that we fixed beforehand. Its measurements are mostly of small molecules, and its desorptions mostly of weakly bound ones, near 200 K. The 55 free-energy barriers to desorption from metals were 22% off, mostly too high, which passes, but is no better than guessing one value for all (rev-vdW-DF2 was 30% off, mostly too low, and misses). Without Au and Ag r²SCAN+rVV10's error is 32%, which would miss. The 31 on bare oxides and graphite were 18% off, which passes (rev-vdW-DF2 was 29% off, and misses). The 20 prefactors of desorption were 1.5 decades off, mostly too high, which only just passes, but is no better than guessing one value for all. The 16 free-energy barriers to a first reaction on metals were 26% off, mostly too low, which misses (rev-vdW-DF2 was 26% off, mostly too low, and misses). The 14 free-energy barriers to a layer's decomposition on metals were 51% off, mostly too high, which misses, and is no better than guessing one value for all (rev-vdW-DF2 was 50% off, and misses). The worst was four times too high, in a perfect layer that left its fragments no free site, and 3 more layers gave no value. The 10 chances that a precursor reacts at a collision were 4.2 decades off, too high in 8, which misses, and is no better than guessing one value for all (rev-vdW-DF2 was 4.0 decades off, too high in 8, and misses). About half of those references are our estimates from the dose that saturates a face, whereas the calculation is for its best site. The 12 chances that H₂ or CH₄ reacts at a collision with a metal were 1.6 decades off, too high in 12, which passes (rev-vdW-DF2 was 1.0 decades off, too high in 10, and passes). The 43 full layers' densities were 27% off, which misses. On metals the outcome was right for 42 of 43 molecules that react on heating, and 18 of 27 that leave whole, which misses. Another 5 of its slowest cases hadn't ended. No rate was checked for a precursor of Mo, Ru or Hf, on a native oxide, or for any precursor on a layer.", "In r²SCAN+rVV10, 39 bound states moved by 0.02 eV on average (1% of the binding), and by 0.2 eV at most. The tops of 34 fastest reactions moved by 0.11 eV (11% of the barrier): four were lower by 0.1 to 0.5 eV, and three were higher, the worst by 0.8 and 1.2 eV. Once a slower reaction's top fell by 0.5 eV, which made it the fastest. Both searches share their potentials and their rules for sites, so they can miss the same path.", "Outside the rates, energies are electronic ones, extrapolated to no smearing, with no zero-point, thermal or entropy terms and no spin–orbit coupling. They hold for this slab and coverage, and the slab's size wasn't varied for this case.", "The face is one ideal slab, without steps, defects or impurities other than any that its description names, and it carries one such molecule in each cell.", "These are calculated steps on ideal slabs, and no forecast of whether or where a film grows, even where the methods agree. A rule that we built on such steps called 22 of 50 published cases of selective deposition rightly (44%), where always saying “no selectivity” gets 25.", "The Al₂O₃ slab isn't in its lowest form. The values here count from the slab as it was prepared, unless they say otherwise."], "doubts": ["This is one patch of 1.1 nm² of one glass, whose sites differ from each other and from other patches'."], "binding": {"value": {"quantity": "adsorption energy, which is negative where it binds. With its sign turned it's the barrier to desorption, if none lies in the way of adsorption", "eV": {"r²SCAN+rVV10": -1.4, "HSE06-D3(BJ)": -1.43, "optB88-vdW": -1.54, "rev-vdW-DF2": -1.26, "ωB97M-V": -1.58}, "agreement": "The slab's 5 methods with dispersion agree on the sign, and span 0.32 eV, or 23% of r²SCAN+rVV10's value."}, "relaxed_poses_above_the_lowest_in_r²SCAN+rVV10_eV": "0.00, 0.00, 0.02, 0.20, 0.20, 0.40. These are the relaxations' own energies, before any search for a lower magnetic state.", "held_by": "1 bond between its N and the face's Al", "shortest_distances_Å": {"its N to the face's Al": 2.21}, "its_most_stretched_bond": "N–C, by 6%", "states": {"the surface alone": {"bonded_neighbours_Å": {"Al89": "O90 1.82, O81 1.85, O71 1.85, O56 1.88, O78 1.93"}, "bader_charges_e": {"Al89": 2.59}, "gap_eV": {"r²SCAN+rVV10": 4.59, "HSE06-D3(BJ)": 5.68}, "band_edges_from_the_vacuum_eV": {"r²SCAN+rVV10": {"highest_filled": -6.72, "lowest_empty": -2.14}, "HSE06-D3(BJ)": {"highest_filled": -7.6, "lowest_empty": -1.92}}, "dipole_e_Å": -0.24}, "the free molecule": {"bonded_neighbours_Å": {"N113": "C115 1.38, C114 1.45, C112 1.45", "C114": "H125 1.09, H126 1.09, H124 1.10, N113 1.45"}, "bader_charges_e": {"N113": -1.19, "C114": 0.42}, "homo_lumo_gap_eV": {"r²SCAN+rVV10": 4.02, "HSE06-D3(BJ)": 4.66}}, "the bound molecule": {"bonded_neighbours_Å": {"Al89": "O90 1.82, O81 1.87, O71 1.87, O78 1.96, O56 2.20, N113 2.21", "N113": "C115 1.46, C114 1.49, C112 1.49, Al89 2.21", "C114": "H125 1.08, H126 1.09, H124 1.09, N113 1.49"}, "bader_charges_e": {"Al89": 2.59, "N113": -1.16, "C114": 0.33, "sum over the atoms from the gas": 0.04}, "gap_eV": {"r²SCAN+rVV10": 4.62, "HSE06-D3(BJ)": 5.39}, "dipole_e_Å": 0.17}}, "vibrations": {"method": "r²SCAN+rVV10, harmonic, with imaginary wavenumbers written as negative", "moving_atoms": "C8H11N", "zero_point_energy_less_the_reactants_eV": 0.1, "wavenumbers_per_cm": [3211, 3200, 3185, 3177, 3172, 3157, 3156, 3117, 3115, 3020, 3013, 1629, 1620, 1529, 1514, 1498, 1492, 1484, 1475, 1469, 1438, 1371, 1354, 1263, 1221, 1201, 1187, 1176, 1154, 1117, 1109, 1056, 1019, 1018, 1008, 989, 935, 913, 857, 791, 749, 722, 630, 601, 546, 475, 437, 432, 400, 369, 313, 289, 228, 226, 161, 118, 92, 69, 65, 35]}, "positions_Å": "O56 8.59 5.94 13.52; O71 8.91 6.81 15.93; O78 6.46 7.14 14.87; O81 6.03 4.70 14.90; Al89 7.56 5.61 15.44; O90 8.63 4.14 15.43; C112 6.14 6.81 17.83; N113 6.91 5.57 17.54; C114 8.14 5.61 18.38; C115 6.12 4.38 17.86; C116 6.68 3.30 18.55; C117 5.91 2.17 18.83; C118 4.58 2.09 18.42; C119 4.03 3.17 17.74; C120 4.78 4.30 17.47; H121 5.85 6.83 18.88; H122 5.25 6.88 17.21; H123 6.77 7.67 17.60; H124 7.88 5.47 19.43; H125 8.61 6.58 18.25; H126 8.85 4.85 18.06; H127 7.72 3.30 18.84; H128 6.37 1.35 19.37; H129 3.99 1.21 18.63; H130 3.01 3.12 17.37; H131 4.31 5.11 16.92"}, "rates": {"about": "Rates are by transition-state theory, from each named method's energies on r²SCAN+rVV10's structures, with a value for each temperature. The spread is the range of the methods' logarithms. rev-vdW-DF2 and optB88-vdW are close kin, so their agreement shows little. Gases are ideal, with their translation, rigid rotation, symmetry number and spin. Calculated vibrations are r²SCAN+rVV10's harmonic ones, of the whole molecule and of the surface's light atoms that it engages. A small imaginary one counts as real, and any under 50 cm⁻¹ is raised to that. Every site is taken to cover 0.2 nm², to match the calculated one, to ignore its neighbours and to trap each molecule that strikes it while it's empty. Desorption follows from that by detailed balance. “At once” marks a constant over kT/h, about 10¹³ s⁻¹, where this theory fails and no spread is given. Tunnelling, other conformers and a weakly bound molecule's free gliding are left out, so the spread isn't the whole error. These are single steps on an ideal face, and not rates of growth.", "celsius": [150, 250, 350, 450], "gas_pressure_Pa": 10, "log10_collisions_with_a_site_per_second": [4.4, 4.3, 4.3, 4.3], "the_whole_molecule": {"vibrations": "calculated", "entropy_of_adsorption_J_per_mol_K_at_250_C_and_1_bar": -215, "desorption": {"log10_prefactor_per_second_at_250_C": 19.3, "arrhenius_activation_energy_eV_at_250_C": {"r²SCAN+rVV10": 1.26, "rev-vdW-DF2": 1.12, "optB88-vdW": 1.4, "HSE06-D3(BJ)": 1.29, "ωB97M-V": 1.44}, "log10_rate_constant_per_second": {"r²SCAN+rVV10": [4.3, 7.2, 9.1, 10.5], "rev-vdW-DF2": [6.0, 8.6, 10.3, 11.5], "optB88-vdW": [2.7, 5.9, 8.0, 9.5], "HSE06-D3(BJ)": [4.0, 6.9, 8.9, 10.3], "ωB97M-V": [2.2, 5.5, 7.7, 9.3], "spread": [3.8, 3.1, 2.6, 2.2]}}, "log10_share_of_sites_taken_if_it_did_not_react": {"r²SCAN+rVV10": [-0.3, -2.9, -4.8, -6.3], "rev-vdW-DF2": [-1.7, -4.3, -6.0, -7.3], "optB88-vdW": [0.0, -1.6, -3.7, -5.3], "HSE06-D3(BJ)": [-0.2, -2.6, -4.6, -6.1], "ωB97M-V": [0.0, -1.2, -3.4, -5.0], "spread": [1.7, 3.1, 2.6, 2.3]}}}, "run_times": ["placing of the adsorbate's starts, by geometry alone: 4 s on 4 vCPUs (Intel Xeon).", "relaxations with a learned potential, and not DFT, 2 runs (131 atoms): 2 to 55 s each on one shared H100.", "anneals by molecular dynamics, and relaxations with a learned potential, and not DFT (131 atoms): 36 s on one shared H100.", "search for poses with the learned potential PET-MAD-S 1.6.0 and D3 (131 atoms): 2,441 s on 16 vCPUs (AMD EPYC).", "r²SCAN+rVV10 relaxation, with the learned potential PET-MAD choosing the steps, 8 runs (111 to 131 atoms): 35 to 95 s each on 16 vCPUs (AMD EPYC, Intel Xeon).", "r²SCAN+rVV10 single point, with a search for lower electronic states, 3 runs (111 to 131 atoms): 37 to 459 s each on 16 vCPUs (AMD EPYC, Intel Xeon).", "r²SCAN+rVV10 relaxation of a molecule in the DFT code, with the learned potential PET-MAD choosing the steps (20 atoms): 29 s on 8 vCPUs (AMD EPYC).", "r²SCAN+rVV10 single point of a molecule in the DFT code, with a search for lower electronic states (20 atoms): 52 s on 8 vCPUs (AMD EPYC).", "r²SCAN+rVV10 force constants by finite differences in the DFT code, 3 runs (131 atoms): 271 to 768 s each on 16 vCPUs (AMD EPYC, Intel Xeon).", "r²SCAN+rVV10 force constants by finite differences in the DFT code (20 atoms): 625 s on 8 vCPUs (AMD EPYC).", "rev-vdW-DF2 single point, with a search for lower electronic states, 2 runs (111 to 131 atoms): 29 to 43 s each on 16 vCPUs (AMD EPYC).", "optB88-vdW single point, with a search for lower electronic states, 2 runs (111 to 131 atoms): 38 to 49 s each on 16 vCPUs (AMD EPYC, Intel Xeon).", "HSE06-D3(BJ) single point, with a search for lower electronic states (111 atoms): 15 s on one H200.", "ωB97M-V single point, with a search for lower electronic states (111 atoms): 27 s on one H200.", "rev-vdW-DF2 single point of a molecule in the DFT code, with a search for lower electronic states (20 atoms): 24 s on 8 vCPUs (AMD EPYC).", "optB88-vdW single point of a molecule in the DFT code, with a search for lower electronic states (20 atoms): 27 s on 8 vCPUs (AMD EPYC).", "HSE06-D3(BJ) single point of a molecule in the DFT code, with a search for lower electronic states (20 atoms): 11 s on one H100.", "ωB97M-V single point of a molecule in the DFT code, with a search for lower electronic states (20 atoms): 16 s on one H100.", "HSE06-D3(BJ) single point, with a search for lower electronic states (131 atoms): 19 s on one H100.", "ωB97M-V single point, with a search for lower electronic states (131 atoms): 32 s on one H100."]}